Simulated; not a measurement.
{"formula": "CaReBr6", "space_group": "R-3", "property": "band gap", "method": {"name": "HSE06, without phonons or spin–orbit coupling", "program": "dft", "known_error": "In our one test on a magnet of a 4d or 5d metal HSE06's gap was about 2 eV wider than the measured one, and in 44 magnetic insulators of 3d metals it missed by 0.7 eV on average."}, "notes": ["Whether the gap is direct is judged in the zone of the magnetic cell, which is twice as large as the crystal's primitive cell and folds its bands.", "Spin–orbit coupling, which is left out, may change this gap.", "The remaining notes are on the crystal's structure and ground state.", "The magnetic orders were compared without spin–orbit coupling, which is strong on Re, and can change which is lowest.", "r²SCAN+rVV10 can choose the wrong magnetic order, or give one to a crystal that really has none."], "structure": {"cell": {"a": 6.622, "c": 18.353}, "sites": [["Ca", "3a", 0, 0, 0], ["Re", "3b", 0, 0, 0.5], ["Br", "18f", 0.0254, 0.3241, 0.4218]], "relaxed_in": "r²SCAN+rVV10", "starting_structure": "a calculated one from the Alexandria database"}, "values": {"band_gap_eV": 2.49, "gap_type": "indirect", "least_direct_gap_eV": 2.53, "band_gap_with_spin_orbit_eV": null}, "ground_state": {"method": "r²SCAN+rVV10", "program": "dft", "energy_above_hull_meV_per_atom": 38, "band_gap_eV": 1.56, "band_gap_with_spin_orbit_eV": 1.35, "magnetic_order": "antiferromagnetic"}, "notes_on_the_results": {"notes": ["HSE06 with spin–orbit coupling isn't set up here for magnets. The change that the coupling makes in r²SCAN+rVV10 would leave a gap of 2.28 eV, but what it does to this partly filled shell there needn't hold in HSE06."]}, "run_times": {"this_property": ["HSE06 single point with band energies (16 atoms, 18 k-points, bands at 6 k-points, spin-polarised): 35 s on 16 vCPUs (AMD EPYC)."]}}